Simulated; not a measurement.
{"formula": "HfAs", "space_group": "P6_3/mmc", "property": "optical response and colour of a metal", "method": {"name": "r²SCAN", "program": "dft", "known_error": "In our tests on 21 metals, its reflectance near 633 nm missed the measured one by 4 percentage points in the median, but by 19 to 28 in copper, TiN and AuAl₂, and in an earlier test by 38 in VN."}, "notes": ["The spectrum is that of independent particles, without local fields or spin–orbit coupling. The free electrons' damping isn't calculated, but taken as 0.1 eV. The transitions between bands are smeared by 0.1 eV, and their lifetimes, which would smooth peaks and dips, are left out.", "A reflectance is a flat surface's at normal incidence, and the colour is that of its mirror reflection in daylight. They and ε are means over polarisations. The film is free-standing and has that mean ε, and the sunlight is AM1.5G. The sphere is far smaller than the wavelength, and a value for a range is a mean over photon energy. The dip is the lowest clear local minimum from 390 to 750 nm, and its place is only rough.", "The lowest plasmon is taken as the first energy at which ε₁ rises through zero with an ε₂ under 2, or under 5 if that zero is sharp. The strongest peak of energy loss can lie far higher. Over 8 eV ε₁ often grazes zero, so the plasmon can be many eV wide, and another zero could have counted. Its energy hasn't been tested against measurement."], "caution": "The crystal's structure or ground state is in some doubt; see the notes after the results.", "values": {"unscreened_plasma_energy_of_free_electrons_eV": 3.11, "least_unscreened_plasma_energy_over_polarisations_eV": 2.39, "polarisation_of_plasmon_and_onset": "across c", "lowest_plasmon_eV": 19.88, "interband_onset_eV": null, "reflectance_percent": {"450 nm": 38, "550 nm": 50, "633 nm": 53, "650 nm": 54}, "permittivity_at_633_nm": {"ε1": -2.6, "ε2": 18}, "dip_in_reflectance": {"wavelength_nm": 410, "reflectance_percent": 36}, "interband_ε2": {"0.5 eV": 48, "0.75 eV": 40, "1 eV": 34, "1.25 eV": 32, "1.5 eV": 30, "2 eV": 17, "3 eV": 9.0, "5 eV": 11}, "plasmonic_quality_−ε1/ε2_at_633_nm": 0.14, "colour_CIELAB": {"L*": 76, "a*": 0, "b*": 13, "C*": 13}, "sunlight_absorbed_by_an_opaque_piece_percent": 45, "daylight_through_a_10_nm_film_percent": 31, "width_of_hyperbolic_range_eV": 0.0, "absorption_of_a_small_sphere_in_water_um2_per_um3": {"400 to 700 nm": 18, "700 to 1350 nm": 5.3}, "mean_interband_ε2_from_800_to_2500_nm": 36}, "structure": {"cell": {"a": 3.793, "c": 12.684}, "sites": [["Hf", "4f", "1/3", "2/3", 0.6171], ["As", "2a", 0, 0, 0], ["As", "2c", "1/3", "2/3", 0.25]], "relaxed_in": "r²SCAN", "starting_structure": "a calculated one from the Materials Project"}, "ground_state": {"method": "r²SCAN", "program": "dft", "energy_above_hull_meV_per_atom": 0, "magnetic_order": "none"}, "notes_on_the_results": {"notes": ["The free electrons' plasma energy is 3.11 eV (3.4 across c and 2.4 along c). The plasmon is given for light polarised across c, where the crystal conducts best. That polarisation's ε₁ first rises through zero at 1.90 eV, but with an ε₂ of 14 that is too damped to count as a plasmon. The lowest zero that is sharp, or has little loss, is the plasmon at 19.88 eV.", "Up to 8 eV, the mean ε₂ of the transitions between bands has a local peak of 11 at 3.7 eV. For light polarised across c, the ε₂ of the transitions between bands is already over 1 at 0.3 eV, the lowest energy that is looked at, so no onset is given. A clear window, in which it stays under 1 just above the plasmon, is looked for only where the plasmon lies under 5 eV.", "At 633 nm, by axis, ε is 0.17 + 15i across c and −8.0 + 24i along c. Depending on the polarisation, it reflects 48% across c and 63% along c, a contrast of 15 points.", "The absorption of a small sphere of it in water has no strong, clear peak between 0.5 and 5 eV, but rises to 43 μm² per μm³ by 5 eV. The sphere's plasmon needs ε₁ near −3.5 and a small ε₂.", "From 0.3 eV, the lowest energy that is looked at, to 1.53 eV, ε₁ is negative for one polarisation and positive for another, and that is the widest of several such stretches. But to count as hyperbolic it has to be larger in size than ε₂ in both, and no such range is 0.05 eV wide. Within that stretch it comes nearest at 0.56 eV, where ε is −15 + 51i across c and 15 + 51i along c.", "The remaining notes are on the crystal's structure and ground state.", "Only estimates put some other structures of this formula higher, so one may still be lower. They rest partly on a stored DFT result in the DFT code's r²SCAN+rVV10, shifted by a fit to the scale of the DFT code's r²SCAN, and partly on a structure that a learned potential relaxed, and DFT didn't."]}, "run_times": {"this_property": ["r²SCAN single point with independent-particle optics (8 atoms, 576 k-points, 66 empty bands): 37 min on 4 vCPUs (AMD EPYC)."]}}